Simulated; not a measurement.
{"formula": "K2LiPaS4", "space_group": "P2/m", "property": "effective masses", "method": {"name": "r²SCAN+rVV10 without spin–orbit coupling or phonons, as the bare bands' conductivity masses, averaged over each edge's carriers at 300 K", "program": "The DFT code and BoltzTraP2 26.3.1"}, "notes": ["A carrier's mass is the harmonic mean over directions.", "The distance to the next band is the least at one k-point, among the states within 0.1 eV of the edge.", "Values are capped at 50 mₑ. A heavier mass is only rough, and the interpolation's noise can make it far too light.", "In reality an actinide's 5f bands are much changed by spin–orbit coupling and by correlation, which are left out, so the figures for any edge that is made of them are only a rough guide.", "Coordinates of k are in the reciprocal axes of the conventional cell.", "The remaining notes are on the crystal's structure and ground state.", "Few compounds of Pa have been made, so a missing competing phase is likelier than usual.", "The gap in r²SCAN+rVV10 is typically 20 to 30% too narrow, by our tests.", "With spin–orbit coupling a gap in r²SCAN+rVV10 is usually too narrow, so it needn't be nearer the real one than the gap without."], "caution": "Some of these results are doubtful; see the notes after them.", "values": {"electron_mass_mₑ": 11, "electron_masses_by_direction_mₑ": {"along b": 3.8, "at 6° from [101]": "over 50", "at 2° from [10−1]": "over 50"}, "electron_density_of_states_mass_mₑ": 14, "effective_density_of_conduction_states_at_300_K_per_cm3": 1.3e+21, "conduction_bottom_at": "zone-boundary point k = (0.5, 0.5, −0.5)", "distance_to_the_next_conduction_band_eV": 0.05, "hole_mass_mₑ": 2.6, "hole_masses_by_direction_mₑ": {"at 11° from a": 1.9, "at 11° from the normal to the ab plane": 2.7, "along b": 3.8}, "hole_density_of_states_mass_mₑ": 5.2, "effective_density_of_valence_states_at_300_K_per_cm3": 3e+20, "valence_top_at": "near k = (0.26, 0.01, −0.38)", "distance_to_the_next_valence_band_eV": 0.13}, "structure": {"cell": {"a": 6.676, "b": 4.108, "c": 7.555, "beta": 107.44}, "sites": [["K", "1a", 0, 0, 0], ["K", "1e", 0.5, 0.5, 0], ["Li", "1f", 0, 0.5, 0.5], ["Pa", "1g", 0.5, 0, 0.5], ["S", "2m", 0.2544, 0, 0.7013], ["S", "2n", 0.2708, 0.5, 0.3021]], "relaxed_in": "r²SCAN+rVV10", "starting_structure": "a calculated one from the Alexandria database"}, "ground_state": {"method": "r²SCAN+rVV10", "program": "dft", "energy_above_hull_meV_per_atom": 29, "magnetic_order": "none"}, "notes_on_the_results": {"notes": ["Electrons, whose edge lies at the zone-boundary point k = (0.5, 0.5, −0.5): 3.77 mₑ along b, 64 at 6° from [101] and 370 at 2° from [10−1], with a harmonic mean of 10.6. Their density-of-states mass, with all bands and valleys, is 14.2 mₑ. At the edge's own wavevector, the next band lies 0.12 eV higher. Among the states within 0.1 eV of the edge, that vertical distance falls to about 0.05 eV."], "on_the_method": {"known_error": "We have no test on bands as narrow as its electrons', whose masses depend strongly on the functional, and whose real carriers often hop as small polarons."}}, "run_times": {"this_property": ["r²SCAN+rVV10 single point with band energies, 2 runs (8 atoms, 50 k-points): 16 s (bands at 1 k-point) and 22 s (bands at 80 k-points) on 4 vCPUs (Intel Xeon).", "r²SCAN+rVV10 single point with band energies, 4 runs (8 atoms, 50 k-points): from 6 s (bands at 320 k-points) to 20 s (bands at 272 k-points) on 16 vCPUs (Intel Xeon), summing to 41 s.", "BoltzTraP2, band interpolation and Boltzmann transport (8 atoms, 8 bands, 596 irreducible k-points): 8 s on 4 vCPUs (AMD EPYC).", "Together these used 14 vCPU-minutes."]}}